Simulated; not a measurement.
{"material": "amorphous TeO₂", "defect": "interstitial F", "method": "These results are calculated by density functional theory, in the hybrid HSE06 unless a key names another functional. The film is modelled by 6 periodic cells, with no surface, which were chosen from 8 for a low energy and a wide gap. First the learned potential PET-MAD-S 1.6 quenched them from the melt at about 50 K/ps, with springs to keep hot anions from pairing. r²SCAN then aged each by keeping whichever of over 100 local disturbances lowered it, and r²SCAN+rVV10 relaxed it to zero stress. Plain r²SCAN then relaxed its atoms once more. Each site is a random hollow of a cell. The film only relaxes about the defect, and isn't melted or annealed with it, so an impurity that was there during growth may be bonded otherwise. The search can move the defect by a bond or more, and to another place at each charge. Our plane-wave PAW DFT code relaxed each charge at fixed volume and spin, first in r²SCAN (500 eV) from distorted starts and from the neighbouring charges' structures, and then in HSE06 (450 eV) from the best of those, at Γ. Spin–orbit coupling and zero-point motion are left out. Charged cells have Kumagai and Oba's correction, and vertical levels that of Gake et al., both in our own code, with the film's dielectric constants from perturbation theory in r²SCAN, at Γ in one to three of its cells.", "known_error": "In our tests, mostly on vacancies, H and main-group guests in oxides and nitrides, a site's thermodynamic level in HSE06 moved by 0.05 eV in VASP at the same structures (root mean square), by 0.2 in a cell four times as large, and by 0.2 with 60% more starts, which moved a mean of six sites by 0.1. Most hardly moved, and a few by 1 eV or more. Those starts moved HSE06's vertical levels by 0.4 eV, and formation energies in both HSE06 and r²SCAN by 0.2, apart from two sites in Si₃N₄. Where we compared them, HSE06's gaps of such cells lay from about 1.5 eV under measured ones (SiO₂ and AlN) to about 1 over (Nb₂O₅), so whether a level near an edge is in a real film's gap isn't settled.", "check_against_measurements": "In HSE06, eleven vertical levels in amorphous oxides were 0.9 eV from measured absorption, photoemission and detrapping energies (root mean square), which misses our bar of 0.6, though an absorption also has the attraction that these leave out. The error in a change was 1.2 eV, against 2.1 for predicting none. HSE06's thermodynamic levels in two silicate glasses failed against redox potentials in melts: under 80% of pairs were in order, and changes were worse than predicting none. A melt compensates each charge and these cells don't, and the errors follow the defect's charge, by about 1 eV for each unit.", "definitions": "A level is the Fermi level at which two relaxed charges are equal in energy, whatever barrier lies between them. A vertical level keeps the atoms of its first charge, and has no attraction between electron and hole. Each method's edges are its own highest filled and lowest empty levels of the same cell with nothing added. They can be tail states, and they and the film's own traps can lie on the miscoordinated atoms that a fast quench leaves. U is the level at which a charge gains an electron less that at which it loses one. It is given only at sites where every carrier is on or beside the defect, so its mean needn't be the difference of the mean levels. A carrier counts as spread if under about half of it lies in a sphere of 15 atoms' volume. So small a cell can't hold a shallow, hydrogen-like state. A state with no unpaired electron is spin-restricted. Each method has its own state of each charge, which is the lowest that it found, except that one with a spread carrier has to be 0.7 eV lower to count, and one with a carrier trapped elsewhere 0.5 eV. Charges that weren't tried can be lower, as the film itself can trap further carriers. A bond is any contact within 0.45 Å of the covalent radii's sum that no third atom bridges at over 80°. Formation energies have the Fermi level at the method's own valence edge, and exchange atoms with F₂ molecules. They leave out what the glass itself gained, where undoing the defect shows a gain. An atom's spin or share is that in its Voronoi cell.", "charges_tried": ["0", "−1"], "site": "3 of 6", "place_angstrom": [1.44, 11.03, 1.94], "the_host_cells_atoms_by_number_of_bonds_in_r2scan": {"O": {"1": 4, "2": 59, "3": 5}, "Te": {"3": 6, "4": 21, "5": 7}}, "structure_before_relaxing_made_from_the_r2scan_host": {"lattice_angstrom": [[11.689, 0.413, 0.108], [0.408, 12.159, -0.186], [0.103, -0.189, 11.283]], "positions_angstrom": {"O1": [3.26, 4.94, 6.33], "O2": [4.18, 8.96, 10.59], "O3": [10.74, 4.18, 10.02], "O4": [5.55, 7.62, 1.23], "O5": [5.64, 3.93, 7.05], "O6": [0.35, 11.66, 9.03], "O7": [6.47, 4.13, 11.32], "O8": [8.82, 3.0, 3.57], "O9": [9.01, 12.42, 3.95], "O10": [1.46, 7.11, 0.15], "O11": [7.77, 5.45, 6.95], "O12": [10.88, 8.06, 4.29], "O13": [7.81, 9.71, 9.44], "O14": [1.95, 4.43, 10.61], "O15": [10.85, 7.01, 6.99], "O16": [8.89, 3.19, 0.95], "O17": [8.99, 0.51, 8.38], "O18": [0.44, 1.87, 5.2], "O19": [8.43, 5.95, 0.67], "O20": [6.99, 1.53, 10.5], "O21": [9.34, 10.75, 6.12], "O22": [8.94, 6.04, 4.64], "O23": [3.32, 7.07, 8.17], "O24": [5.22, 1.36, 7.02], "O25": [9.99, 0.0, 0.33], "O26": [1.69, 9.09, 3.88], "O27": [10.62, 7.76, 0.66], "O28": [4.15, 11.23, 5.41], "O29": [8.18, 9.56, 4.22], "O30": [6.61, 2.47, 1.99], "O31": [1.73, 1.72, 9.94], "O32": [3.09, 8.32, 1.69], "O33": [6.19, 5.41, 9.15], "O34": [1.6, 1.04, 2.68], "O35": [4.72, 3.92, 3.41], "O36": [8.31, 3.49, 9.14], "O37": [-0.43, -0.4, 6.59], "O38": [5.25, 12.32, 0.53], "O39": [4.53, 6.67, 3.9], "O40": [9.64, 10.31, 2.04], "O41": [8.12, 8.68, 0.53], "O42": [9.12, 7.38, 9.28], "O43": [6.41, 10.2, 6.38], "O44": [9.87, 3.98, 5.93], "O45": [3.16, 2.78, 8.02], "O46": [11.67, 6.57, 9.51], "O47": [6.04, 2.11, 4.54], "O48": [1.32, 6.47, 2.78], "O49": [2.12, 3.72, 2.27], "O50": [3.59, 11.19, 2.5], "O51": [4.33, 10.13, 8.07], "O52": [3.75, 5.55, 1.47], "O53": [4.48, 1.19, 9.74], "O54": [6.17, 12.07, 3.06], "O55": [6.7, 7.77, 7.94], "O56": [3.46, 1.34, 4.48], "O57": [1.02, 9.96, -0.29], "O58": [2.28, 9.59, 6.5], "O59": [5.37, 9.34, 3.53], "O60": [10.89, 2.61, 7.91], "O61": [13.44, 7.4, 5.84], "O62": [10.43, 5.86, 2.52], "O63": [10.73, 1.4, 2.59], "O64": [6.58, 7.69, 5.28], "O65": [7.82, 2.35, 6.4], "O66": [0.48, 2.58, 0.81], "O67": [7.73, 11.53, 0.38], "O68": [3.0, 11.38, 9.91], "Te69": [7.51, 4.32, 1.57], "Te70": [2.09, 5.96, 7.38], "Te71": [4.98, 1.97, 2.93], "Te72": [4.38, 9.57, 6.23], "Te73": [6.7, 0.92, 5.91], "Te74": [9.26, 10.42, 0.15], "Te75": [0.16, 5.71, -0.1], "Te76": [0.6, 11.78, -0.38], "Te77": [10.84, 6.19, 4.36], "Te78": [8.11, 4.29, 5.34], "Te79": [9.74, 10.68, 4.1], "Te80": [10.57, 11.31, 7.82], "Te81": [9.13, 7.36, 1.74], "Te82": [5.95, 5.99, 7.35], "Te83": [7.79, 8.96, 6.11], "Te84": [2.77, 12.04, 4.05], "Te85": [2.89, 9.55, 9.37], "Te86": [10.13, 6.02, 8.36], "Te87": [2.26, 3.03, 0.23], "Te88": [6.46, 3.32, 9.58], "Te89": [9.98, 2.54, 9.64], "Te90": [4.12, 3.04, 6.4], "Te91": [8.81, 1.54, 2.38], "Te92": [10.5, 1.92, 6.14], "Te93": [3.95, 7.2, 0.35], "Te94": [7.35, 7.98, 9.83], "Te95": [6.05, 7.59, 3.32], "Te96": [1.2, 8.15, 1.98], "Te97": [6.43, 12.06, 10.26], "Te98": [5.39, 10.77, 1.97], "Te99": [0.35, 2.43, 2.8], "Te100": [0.9, 8.7, 5.53], "Te101": [2.93, 0.85, 8.75], "Te102": [3.2, 5.15, 3.25], "F103": [1.44, 11.03, 1.94]}}, "gap_in_hse06_ev": 3.94, "gap_in_r2scan_ev": 3.1, "levels": [{"charges": "0/−1", "above_valence_edge_in_hse06_ev": 0.75, "below_conduction_edge_in_hse06_ev": 3.19, "above_valence_edge_in_r2scan_ev": 0.31, "notes_on_hse06": ["Here a carrier lies mainly on the film's atoms beyond the defect's first neighbours at charge 0, in a trap that the film has anyway or that the defect made."]}], "states_in_hse06": [{"charge": "0", "unpaired_electrons": 1, "carriers": "some trapped elsewhere in the film", "lowest_of_the_charges_tried_at_fermi_levels": "below 0.75 eV", "formation_energy_in_hse06_ev": -1.24, "formation_energy_in_r2scan_ev": -1.51, "bonds_of_the_added_F": "Te at 2.03 Å", "atoms_with_most_spin": [{"atom": "Te92", "spin": 0.25, "from_the_added_atom_angstrom": 4.2, "bonds": "O at 1.85, O at 1.90, O at 2.01, O at 2.06, O at 2.21 Å"}, {"atom": "O18", "spin": 0.24, "from_the_added_atom_angstrom": 3.7, "bonds": "Te at 1.85 Å"}, {"atom": "O65", "spin": 0.21, "from_the_added_atom_angstrom": 5.2, "bonds": "Te at 1.90, Te at 2.21 Å"}, {"atom": "O37", "spin": 0.11, "from_the_added_atom_angstrom": 3.7, "bonds": "Te at 1.93, Te at 2.01 Å"}], "other_minima": [{"uncorrected_energy_over_this_in_hse06_ev": 0.11, "unpaired_electrons": 1}, {"uncorrected_energy_over_this_in_hse06_ev": 0.61, "unpaired_electrons": 1, "carriers": "on or beside the defect"}], "unpaired_electrons_tried_in_either_method": [1], "starts": {"HSE06": 3, "r²SCAN": 18}, "largest_force_ev_per_angstrom": 0.041, "relaxed_positions_of_atoms_that_moved_over_0.15_angstrom": {"O1": [3.38, 4.78, 6.19], "O2": [4.02, 9.04, 10.77], "O3": [10.59, 4.46, 9.74], "O5": [5.89, 3.86, 7.07], "O6": [0.21, 11.6, 9.12], "O9": [9.35, 12.43, 3.81], "O11": [7.91, 5.61, 6.83], "O12": [10.85, 7.93, 4.11], "O14": [2.07, 4.58, 10.45], "O15": [10.52, 8.06, 7.34], "O16": [8.79, 3.37, 0.92], "O17": [8.84, 0.6, 8.96], "O18": [0.3, 1.73, 5.21], "O19": [8.23, 6.02, 0.67], "O20": [6.87, 1.65, 10.59], "O21": [8.68, 11.12, 6.66], "O22": [9.05, 5.9, 4.42], "O23": [3.5, 6.86, 8.07], "O24": [5.54, 1.23, 6.98], "O25": [10.02, -0.11, 0.55], "O26": [1.78, 8.66, 4.05], "O28": [3.87, 11.17, 5.51], "O29": [8.15, 9.85, 4.33], "O31": [1.85, 1.83, 9.84], "O32": [3.06, 8.17, 1.89], "O35": [4.89, 3.92, 3.48], "O37": [-0.98, -0.37, 6.65], "O39": [4.74, 6.61, 3.9], "O40": [9.55, 10.07, 2.07], "O42": [8.96, 7.0, 9.48], "O43": [6.22, 10.27, 6.42], "O45": [3.4, 2.64, 7.9], "O46": [11.77, 6.85, 9.42], "O47": [6.18, 2.04, 4.54], "O48": [1.12, 6.29, 2.75], "O49": [2.43, 3.61, 2.25], "O51": [4.19, 10.14, 8.14], "O53": [4.5, 1.06, 9.66], "O58": [2.14, 9.35, 6.66], "O60": [10.74, 2.5, 7.92], "O61": [13.07, 7.1, 6.11], "O62": [10.4, 5.76, 2.24], "O63": [10.81, 1.85, 2.2], "O64": [6.61, 7.84, 5.29], "O65": [8.14, 1.88, 6.32], "O66": [0.7, 2.83, 0.7], "Te69": [7.35, 4.42, 1.53], "Te70": [2.3, 5.66, 7.43], "Te73": [6.86, 0.61, 5.74], "Te75": [0.17, 5.87, -0.23], "Te77": [11.04, 6.09, 3.97], "Te78": [8.23, 4.41, 5.24], "Te79": [9.97, 10.68, 3.82], "Te80": [10.14, 11.37, 8.01], "Te83": [7.79, 9.26, 6.13], "Te85": [2.73, 9.58, 9.54], "Te86": [10.25, 6.48, 8.2], "Te87": [2.44, 3.2, 0.01], "Te89": [9.91, 2.76, 9.64], "Te90": [4.45, 2.88, 6.35], "Te91": [8.93, 1.77, 2.28], "Te92": [10.35, 1.93, 6.15], "Te95": [6.15, 7.72, 3.4], "Te96": [1.19, 8.1, 2.19], "Te99": [0.61, 2.58, 2.64], "Te100": [0.81, 8.51, 5.68], "Te102": [3.44, 5.11, 3.26], "F103": [0.04, 10.88, 2.91]}}, {"charge": "−1", "unpaired_electrons": 0, "lowest_of_the_charges_tried_at_fermi_levels": "above 0.75 eV", "formation_energy_in_hse06_ev": -0.49, "formation_energy_in_r2scan_ev": -1.2, "correction_included_in_hse06_ev": -0.02, "bonds_of_the_added_F": "Te at 2.01 Å", "other_minima": [{"uncorrected_energy_over_this_in_hse06_ev": 0.14, "unpaired_electrons": 0}], "unpaired_electrons_tried_in_either_method": [0], "starts": {"HSE06": 2, "r²SCAN": 17}, "largest_force_ev_per_angstrom": 0.029, "relaxed_positions_of_atoms_that_moved_over_0.15_angstrom": {"O6": [0.44, 11.66, 9.22], "O17": [9.15, 0.56, 8.54], "O21": [9.25, 10.7, 5.98], "O25": [10.05, -0.12, 0.4], "O37": [-0.35, -0.36, 6.72], "O40": [9.54, 10.19, 2.02], "O57": [1.19, 9.9, -0.41], "O63": [10.73, 1.59, 2.5], "Te76": [0.65, 11.65, 0.03], "Te80": [10.83, 11.43, 8.09], "Te83": [7.85, 9.08, 6.04], "F103": [0.66, 10.87, 1.88]}}]}